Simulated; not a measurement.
{"formula": "PdH", "space_group": "Fm-3m", "property": "plasma frequency and Fermi velocity", "method": {"name": "r²SCAN", "program": "The DFT code and BoltzTraP2 26.3.1", "known_error": "In our tests on 28 metals, its plasma frequencies missed the measured ones by 13% in the median and were mostly too high, most of all in the magnets Fe and FeSn, at 1.7 and 2.6 times the measured."}, "notes": ["BoltzTraP2 interpolated the bands from 364 irreducible k-points. The sums over the Fermi surface are at 300 K, without spin–orbit coupling. The plasma frequency is Drude's, unscreened. All electrons are taken to have one mean free path λ, which isn't calculated. Correlations that make electrons heavier are left out.", "The remaining notes are on the crystal's structure and ground state.", "A real form can lie above another if it is made at high pressure or temperature. DFT can also misrank two forms, as r²SCAN puts rutile above anatase, and hcp Co above bcc.", "The competing phase PdH in space group F-43m has its ions in tetrahedra, and isn't the usual form, which is rock salt."], "structure": {"cell": {"a": 4.101}, "sites": [["Pd", "4a", 0, 0, 0], ["H", "4b", 0.5, 0.5, 0.5]], "relaxed_in": "r²SCAN", "starting_structure": "a measured one from the Crystallography Open Database"}, "values": {"plasma_frequency_eV": 6.76, "rms_fermi_velocity_1e5_m_per_s": 8.19, "resistivity_times_mean_free_path_1e-16_ohm_m2": 8.96}, "ground_state": {"method": "r²SCAN", "program": "dft", "energy_above_hull_meV_per_atom": 51, "magnetic_order": "none"}, "notes_on_the_results": {"notes": ["On their own k-mesh, these sums have 0.23 states per eV and atom at the Fermi level.", "The remaining notes are on the crystal's structure and ground state.", "The crystal lies 51 meV per atom above another structure of this formula, one from OQMD in space group F-43m."]}, "run_times": {"this_property": ["r²SCAN single point with band energies, 3 runs (2 atoms, 14×14×14 k-mesh): from 4 s (bands at 364 k-points) to 6 s (bands at 320 k-points) on 4 vCPUs (AMD EPYC), summing to 15 s.", "BoltzTraP2, band interpolation and Boltzmann transport, 2 runs (2 atoms, 1 band): 7 s (145 irreducible k-points) and 8 s (364 irreducible k-points) on 4 vCPUs (AMD EPYC).", "Together these used 2.0 vCPU-minutes."]}}